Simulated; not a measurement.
{"formula": "La2NiIr", "space_group": "P2_1/m", "property": "Bader charges", "method": {"name": "r²SCAN, with Bader's analysis of the density", "program": "our DFT code", "known_error": "In our tests on over 100 crystals, our DFT code's and VASP's mean charges of an element differed by 0.01 e in the median, and by about 0.3 e at most, in perchlorates, where our DFT code's match a calculation with all the electrons."}, "notes": ["A Bader charge is not an oxidation state: in a salt it's usually smaller, and in an alloy it also counts how the atoms share the space.", "Our own script averages the atoms' charges, and gives any maximum of the density on a bond between two like atoms of a non-metal or metalloid to those atoms.", "Electrons between the atoms, as in an electride, count as an atom's unless the density has a maximum there.", "The values leave out spin–orbit coupling."], "structure": {"cell": {"a": 5.998, "b": 4.177, "c": 7.938, "beta": 109.44}, "sites": [["La", "2e", 0.225, 0.25, 0.4333], ["La", "2e", 0.2271, 0.25, 0.9309], ["Ni", "2e", 0.651, 0.25, 0.7897], ["Ir", "2e", 0.6598, 0.25, 0.2872]], "relaxed_in": "r²SCAN", "starting_structure": "a calculated one from the Open Quantum Materials Database"}, "values": {"mean_charges_e": {"La": 1.29, "Ni": -0.89, "Ir": -1.69}, "mean_basin_volumes_Å3": {"La": 22.7, "Ni": 20.4, "Ir": 27.9}}, "ground_state": {"method": "r²SCAN", "program": "our DFT code", "energy_above_hull_meV_per_atom": 12, "magnetic_order": "none"}, "run_times": {"this_property": ["Our DFT code, r²SCAN single point with Bader charges (8 atoms, 490 k-points): 18 s on 16 vCPUs (AMD EPYC)."]}}